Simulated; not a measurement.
{"formula": "Ba6TeSe4", "space_group": "Cmcm", "property": "lattice thermal conductivity", "of": {"temperature_K": 300}, "method": {"name": "the phonons' Boltzmann equation with three-phonon, four-phonon and isotope scattering but none by electrons or spins, and wave-like tunnelling between branches, on forces from r²SCAN+rVV10", "program": "The DFT code, phono3py 4.13 and FourPhonon 1.3, with our own scripts for the force constants", "known_error": "In our test on six metals, against the lattice's part in published calculations that have the electrons' scattering, three came within 15% and three were about 2 to 4 times too high, and four carbides and nitrides that we checked for their high values were 4 to 9 times too high."}, "notes": ["Te and Se are ordered here on sites with like surroundings, over which a real sample may mix them at random. The conductivity is the ordered model's. Scattering by disorder is left out, so the disordered alloy's may be several times lower, above all where it mixes unlike masses.", "The conductivity is a mean over directions, for the perfect lattice as it is at 0 K, whether or not that survives to this temperature.", "The force constants were fitted to the forces in 64 randomly displaced supercells, without the long-range forces of Born charges, which need a gap.", "The forces are those of the ferromagnetic state that was calculated, at 0 K. Heat that the spins carry is left out, and so is their scattering of phonons. That scattering would lower the lattice's part, above all where the spins are disordered.", "The strongest bonds set the cubic forces' share, which says little of a loosely held atom.", "The carriers' medians are weighted by the heat that each mode carries, and that of the free path needn't be the product of the other two. These medians follow whichever modes still carry the heat, so more scattering can raise them.", "The carriers' speed along a direction is only its part that way, and the figures that name no direction are of the mean.", "Branches are counted from the lowest at each wavevector.", "The phonons' mesh has 234 wavevectors, and a listed mode's share of the heat is that of all its equivalent wavevectors together. The modes nearest Γ also stand for the longer waves that the mesh misses, so their shares, and those of the lowest frequencies, depend on the mesh.", "Tunnelling between branches is in the conductivity, and is left out of the shares of the heat and of the medians.", "An element's sites are numbered in the order in which the structure lists them.", "The heat capacity and the diffusivity too are the vibrations' alone.", "The supercells' electrons are smeared by 0.2 eV, which weakens any anomaly that comes from the Fermi surface.", "Wavevectors q are in the reciprocal axes of the conventional cell.", "The values leave out spin–orbit coupling.", "The remaining notes are on the crystal's structure and ground state.", "r²SCAN+rVV10 can give a metal moments that are too large, or that the real one lacks, and can choose the wrong order."], "caution": "Some of these results are doubtful; see the notes after them.", "values": {"conductivity_W_per_m_K": 1.6, "conductivity_by_axis_W_per_m_K": {"a": 2.5, "b": 1.3, "c": 0.9}, "isotopically_pure_conductivity_W_per_m_K": 1.6, "conductivity_in_100_nm_grains_W_per_m_K": 1.2, "conductivity_by_axis_within_one_100_nm_grain_W_per_m_K": {"a": 2.0, "b": 1.0, "c": 0.69}, "frequency_below_which_heat_is_carried_in_100_nm_grains_cm-1": {"50%": 45, "90%": 77}, "percent_of_heat_by_the_lowest_three_branches_in_100_nm_grains": 29, "lattice_thermal_diffusivity_mm2_per_s": 1.5, "isochoric_heat_capacity_MJ_per_m3_K": 1.05, "heat_carriers": {"median_free_path_nm": 19, "median_speed_km_per_s": 1.4, "median_lifetime_ps": 13, "percent_of_heat_capacity_that_carries_half_the_heat": 2.5}, "heat_carriers_along_the_best_direction": {"median_speed_km_per_s": 1.2, "median_lifetime_ps": 12, "percent_of_heat_capacity_that_carries_half_the_heat": 2.4}, "heat_carriers_along_the_worst_direction": {"median_speed_km_per_s": 0.86, "median_lifetime_ps": 15, "percent_of_heat_capacity_that_carries_half_the_heat": 0.74}, "frequency_below_which_heat_is_carried_cm-1": {"50%": 36, "90%": 74}, "percent_of_heat_by_frequency_cm-1": {"0 to 20": 23, "20 to 30": 15, "30 to 40": 15, "40 to 50": 12, "50 to 60": 12, "60 to 70": 10, "70 to 80": 6, "80 to 90": 3, "over 90": 4}, "percent_of_heat_by_branch": {"1": 14, "2": 15, "3": 7, "4": 8, "5": 7, "6": 4, "7 to 66": 45}, "modes_that_carry_the_most_heat": [{"branch": 2, "at": "q = (1/13, 1/3, 0)", "equivalent_wavevectors": 4, "frequency_cm-1": 15, "speed_km_per_s": 1.7, "lifetime_ps": 120, "percent_of_heat": 3.5}, {"branch": 1, "at": "q = (1/13, 1/3, 1/3)", "equivalent_wavevectors": 8, "frequency_cm-1": 16, "speed_km_per_s": 1.5, "lifetime_ps": 60, "percent_of_heat": 2.5}, {"branch": 7, "at": "q = (1/13, 1/3, 1/3)", "equivalent_wavevectors": 8, "frequency_cm-1": 33, "speed_km_per_s": 2.8, "lifetime_ps": 16, "percent_of_heat": 2.2}, {"branch": 4, "at": "q = (0, 0, 1/3)", "equivalent_wavevectors": 2, "frequency_cm-1": 14, "speed_km_per_s": 2.9, "lifetime_ps": 61, "percent_of_heat": 2.2}, {"branch": 5, "at": "q = (1/13, 0, 1/3)", "equivalent_wavevectors": 4, "frequency_cm-1": 23, "speed_km_per_s": 3.1, "lifetime_ps": 22, "percent_of_heat": 1.7}, {"branch": 1, "at": "q = (1/13, 0, 1/3)", "equivalent_wavevectors": 4, "frequency_cm-1": 13, "speed_km_per_s": 1.8, "lifetime_ps": 55, "percent_of_heat": 1.5}, {"branch": 2, "at": "q = (2/13, 1/3, 0)", "equivalent_wavevectors": 4, "frequency_cm-1": 22, "speed_km_per_s": 1.9, "lifetime_ps": 50, "percent_of_heat": 1.4}, {"branch": 4, "at": "q = (0, 1/3, 0)", "equivalent_wavevectors": 2, "frequency_cm-1": 22, "speed_km_per_s": 2.3, "lifetime_ps": 35, "percent_of_heat": 1.3}], "heat_capacity_weighted_anharmonic_linewidth_percent_of_frequency": 1.4, "cubic_forces_at_classical_thermal_displacements_percent_of_harmonic": 22, "four_phonon_percent_of_heat_carrying_phonons_scattering": 14, "tunnelling_percent_of_conductivity": 9}, "structure": {"cell": {"a": 4.691, "b": 15.359, "c": 23.713}, "sites": [["Ba", "4a", 0, 0, 0], ["Ba", "4c", 0, 0.1696, 0.25], ["Ba", "8f", 0, 0.2738, 0.5815], ["Ba", "8f", 0, 0.4581, 0.1627], ["Te", "4c", 0, 0.8398, 0.25], ["Se", "8f", 0, 0.0921, 0.1245], ["Se", "8f", 0, 0.3626, 0.0426]], "relaxed_in": "r²SCAN+rVV10", "starting_structure": "a calculated one from the Alexandria database"}, "ground_state": {"method": "r²SCAN+rVV10", "program": "dft", "energy_above_hull_meV_per_atom": 46, "magnetic_order": "ferromagnetic", "kind_of_order_is_decided_in_this_method": false}, "notes_on_the_results": {"notes": ["In r²SCAN+rVV10 the crystal has no gap, or one of under 0.1 eV. Heat that electrons carry, which is most of a good metal's, is left out, and so is their scattering of phonons. In our test, InAs, InSb and black phosphorus, whose calculated gaps are under 0.1 eV, came within 13% of their measured conductivities. Cu, TiC and θ-TaN came within 15% of the lattice's part in published calculations that have that scattering, but W was 4 times as high. Al was about 2 to 3.5 times as high as published even without it. TiN, HfN, TaC and NbC, which were checked for their high values, were 4 to 9 times as high as published lattice parts.", "The conductivity would be 20% higher without four-phonon scattering, and 2% lower in the relaxation-time approximation.", "Our own correction for the longest sound waves, which phono3py's mesh samples poorly, gives 9% of the conductivity.", "The grains' walls are taken to scatter every phonon. The conductivity in grains includes 0.14 W/(m K) of tunnelling, which was calculated again with the walls' scattering added to the modes' widths. The values by axis within one grain include tunnelling.", "Tunnelling isn't calculated again for the mean values without four-phonon scattering and with one isotope of each element, but is held at 0.14 W/(m K).", "By the fitted force constants, the lowest optical mode at Γ is 13 cm⁻¹, moving the atoms mostly along b, with 62% of its kinetic energy on Ba (31% on Ba3 and 16% on Ba4), 27% on Se (14% on Se2 and 12% on Se1) and 11% on Te; and the lowest mode of the waves that double the cell, at q = (0, 0, 1/2), is 8 cm⁻¹, moving the atoms mostly along b, with 64% of its kinetic energy on Ba (24% on Ba3 and 20% on Ba4), 25% on Se (13% on Se2 and 12% on Se1) and 11% on Te. Under 40 cm⁻¹ the fit can be off by tens of cm⁻¹, and can hide a weak instability. A mode can be low because its atoms are heavy, so these shares needn't show which atom is held most loosely.", "The fitted force constants give no imaginary phonon.", "Its stability wasn't tested further by a spectrum from frozen waves.", "The remaining notes are on the crystal's structure and ground state.", "The magnetic order is undecided, since a rougher run with opposed spins, which are slight within the atomic spheres, ended near or below parallel spins and wasn't followed up."]}, "run_times": {"this_property": ["Drawing of randomly displaced supercells: 2 s on 4 vCPUs (AMD EPYC).", "r²SCAN+rVV10 single point, 68 runs (spin-polarised): from 79 s (66 atoms, 6 k-points) to 13 min (66 atoms, 32 k-points) on 16 vCPUs, summing to 5.6 h.", "phono3py and FourPhonon, phonon Boltzmann transport with three-phonon scattering and randomly sampled four-phonon processes, after a fit of force constants to given forces (22 atoms, 234 three-phonon q-points): 5.5 min on 16 vCPUs (AMD EPYC).", "Together these used 91 vCPU-hours."]}}